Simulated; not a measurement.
{"material": "amorphous Si₀.₆Al₀.₄O₁.₈ on monolayer WSe₂", "family": "amorphous insulators on monolayer channels", "design": {"channel": "WSe2", "host": "Si", "guest": "Al", "share": 0.4, "nitrogen": 0}, "what": "one periodic stack of amorphous Si₀.₆Al₀.₄O₁.₈ and monolayer WSe₂, with two interfaces", "formula": "Al20W12H8O94Se24Si30", "method": "A stack is periodic, with one perfect trigonal prismatic sheet of 12 formula units between the two faces of a film of the insulator. The film was melted and quenched alone by the learned potential PET-MAD, with every mass set to 25 u, and four hydrogens on each face, which extra anions balance (two H₂O in an oxide). Restraints kept it within 21 Å, the anions apart, and each hydrogen on an anion near its face. That potential, with D3's dispersion, laid the sheet on the film and set the stack's height. Then r²SCAN+rVV10 relaxed its atoms for up to about eight steps at Γ, and r²SCAN at one other k-point lined up the sheet and the film's middle by the potentials at their atoms. The insulator's edges are medians over 6 cells of the glass alone, which PET-MAD quenched and r²SCAN relaxed. They are from PBE0 with 1/ε∞ of exact exchange, in one snapshot of PET-MAD's zero-point and 300 K vibrations. The sheet is cut from the 2H crystal, as r²SCAN+rVV10 relaxes that. Its edges are the free sheet's in HSE06, each moved as spin–orbit coupling moves r²SCAN's. The code is our DFT code, but for the crystal, the spin–orbit shifts and the glass's ε∞, which are VASP's.", "check_against_measurements": {"summary": "This method failed its check, against 20 barriers for holes by photoemission on MoS₂ and WS₂ of one or more layers. A change of insulator was 1.31 eV off (root mean square), where 0.5 was allowed and predicting no change gives 1.28. The values were 1.0 eV off, and the worst, one each of TiO₂ and ZnO, 2.5 eV. Three changes of channel on silica were 0.95 eV off, against 0.57. Six conduction edges by internal photoemission were from 0.4 eV too low to 1.4 eV too high. These figures are from before hydrogen was tethered to the anions in the melt. The channel's gap, which the barrier for electrons subtracts, is unchecked, as are the density, the permittivity and the bonds.", "properties": {}}, "caveats": ["The barriers rest on the dipoles of the film's faces, which the potential and the assumed amount of hydrogen set, and the standard errors leave that out. The potential feels no long-range field, and nothing keeps a film unpolarised. So a stack's barriers are for the film's middle, between faces whose own can differ by 2 eV. An insulator that is grown on a sheet may meet it quite differently, and its screening of the sheet's gap isn't included.", "A stack has a gap if r²SCAN gives it over 0.3 eV at its one k-point. The others are averaged in, and the mean is unsound if they are the majority.", "By our own rule, a cell is partly crystallised if its cations' strongest Bragg peak is over half a perfect crystal's. Glassy ones have 0.15 to 0.4 of it, and some lie between.", "The hybrid's gaps of these glasses can miss those of real films by about 2 eV either way. Silica's is 9.9 eV against a measured 8.9 (Afanas'ev and Stesmans, 2000).", "The quick quench leaves defects in some films, such as molecules of water, or silicon with under four anions."], "against_photoemission": "This very pair wasn't compared. In the check's SiO₂ on multilayer WSe₂, the insulator's conduction edge over the channel's valence edge is 0.41 eV below one group's measured value. This design may miss by another amount.", "this_stack": {"electron_barrier_ev": 1.359, "hole_barrier_ev": 5.581, "r2scan_gap_at_one_k_point_ev": 2.104}, "mean_of_all_stacks": {"electron_barrier_ev": 1.745, "hole_barrier_ev": 5.201, "percent_with_a_gap": 100.0}, "partly_crystallised": false, "strongest_bragg_peak_of_the_cations": 0.177, "closest_pair_across_without_hydrogen": {"atoms": "Se–O", "angstrom": 3.14}, "hydrogens_on_no_anion": 0, "oxygens_with_two_or_more_hydrogens": 0, "silicons_with_under_four_anions": 0, "quench_ps": 13.8, "structure_from_learned_potential": {"lattice_angstrom": [[11.424, 0.0, 0.0], [-5.712, 9.894, 0.0], [0.0, 0.0, 27.661]], "sites_fractional": [["W", 0.1694, 0.6685, 0.0544], ["Se", 0.836, 0.3344, 0.9949], ["Se", 0.8368, 0.3358, 0.1155], ["W", 0.3358, 0.0012, 0.0548], ["Se", 0.0025, 0.6681, 0.9944], ["Se", 0.0034, 0.6686, 0.115], ["W", 0.1699, 0.1686, 0.0549], ["Se", 0.8356, 0.8351, 0.9953], ["Se", 0.8355, 0.8337, 0.1149], ["W", 0.3353, 0.501, 0.054], ["Se", 0.0028, 0.168, 0.995], ["Se", 0.0042, 0.1693, 0.1156], ["W", 0.5026, 0.8361, 0.0545], ["Se", 0.1684, 0.5012, 0.9942], ["Se", 0.1703, 0.5024, 0.1146], ["W", 0.5021, 0.3342, 0.0546], ["Se", 0.1695, 0.0016, 0.9946], ["Se", 0.1694, 0.0016, 0.115], ["W", 0.6684, 0.6677, 0.0546], ["Se", 0.336, 0.334, 0.9943], ["Se", 0.3364, 0.3357, 0.1147], ["W", 0.8373, 0.0026, 0.0558], ["Se", 0.503, 0.6692, 0.9941], ["Se", 0.5005, 0.6681, 0.1136], ["W", 0.67, 0.1688, 0.0557], ["Se", 0.3363, 0.8356, 0.9941], ["Se", 0.3358, 0.8348, 0.1148], ["W", 0.8368, 0.5015, 0.0548], ["Se", 0.5036, 0.1674, 0.9948], ["Se", 0.5016, 0.168, 0.1152], ["W", 0.0032, 0.8349, 0.0548], ["Se", 0.6699, 0.5013, 0.9946], ["Se", 0.6688, 0.5007, 0.1144], ["W", 0.0029, 0.3351, 0.055], ["Se", 0.6727, 0.0042, 0.9964], ["Se", 0.6687, 0.0008, 0.1158], ["O", 0.3986, 0.1541, 0.4914], ["Si", 0.3564, 0.5854, 0.5842], ["O", 0.9524, 0.9606, 0.8897], ["Al", 0.8415, 0.8882, 0.84], ["O", 0.0604, 0.6911, 0.4094], ["Si", 0.8776, 0.7005, 0.776], ["Si", 0.0265, 0.9873, 0.7523], ["O", 0.8051, 0.5857, 0.4864], ["O", 0.0962, 0.7672, 0.5852], ["O", 0.5875, 0.2626, 0.7756], ["O", 0.0751, 0.5146, 0.8352], ["Si", 0.4463, 0.5512, 0.4877], ["Si", 0.6672, 0.0617, 0.6774], ["O", 0.1498, 0.1466, 0.2344], ["O", 0.5618, 0.1199, 0.6864], ["Si", 0.2274, 0.1413, 0.6847], ["Al", 0.4694, 0.4818, 0.3126], ["O", 0.8278, 0.4402, 0.4118], ["O", 0.2807, 0.1498, 0.3133], ["O", 0.2945, 0.5935, 0.7827], ["O", 0.3591, 0.0295, 0.6106], ["O", 0.9976, 0.0264, 0.8065], ["O", 0.1597, 0.4593, 0.6629], ["O", 0.4342, 0.7624, 0.3155], ["Al", 0.9583, 0.7263, 0.297], ["O", 0.5494, 0.3827, 0.3329], ["O", 0.6027, 0.6447, 0.3025], ["O", 0.3566, 0.3778, 0.2687], ["O", 0.1479, 0.3334, 0.403], ["Al", 0.3293, 0.968, 0.411], ["O", 0.5066, 0.8507, 0.7618], ["O", 0.7142, 0.8407, 0.376], ["O", 0.1655, 0.0202, 0.5441], ["Al", 0.9158, 0.9017, 0.6585], ["O", 0.3561, 0.2534, 0.4115], ["O", 0.1608, 0.6435, 0.4912], ["O", 0.92, 0.5873, 0.7828], ["O", 0.844, 0.5316, 0.607], ["Si", 0.5539, 0.0818, 0.3336], ["Si", 0.1691, 0.3466, 0.6304], ["Al", 0.5517, 0.0414, 0.8737], ["Si", 0.1968, 0.6138, 0.6577], ["O", 0.8305, 0.3414, 0.8132], ["Al", 0.4662, 0.1381, 0.7389], ["O", 0.5961, 0.3709, 0.4478], ["Al", 0.0614, 0.8575, 0.405], ["O", 0.8957, 0.5484, 0.323], ["O", 0.7119, 0.7774, 0.6628], ["Si", 0.2821, 0.9287, 0.8231], ["O", 0.3161, 0.7097, 0.6911], ["O", 0.4338, 0.0327, 0.2952], ["Al", 0.7568, 0.0172, 0.3864], ["Al", 0.786, 0.275, 0.3901], ["O", 0.3062, 0.9004, 0.524], ["O", 0.2165, 0.2666, 0.6654], ["Al", 0.2071, 0.7373, 0.5455], ["O", 0.4674, 0.6548, 0.6255], ["Si", 0.2693, 0.4886, 0.3966], ["O", 0.0629, 0.6244, 0.6604], ["O", 0.8334, 0.0595, 0.5358], ["O", 0.7291, 0.0591, 0.7296], ["O", 0.2889, 0.4269, 0.5909], ["O", 0.5921, 0.9313, 0.9016], ["Si", 0.7068, 0.7256, 0.2557], ["Si", 0.6511, 0.967, 0.7771], ["O", 0.1136, 0.264, 0.3113], ["O", 0.622, 0.2183, 0.8735], ["O", 0.1208, 0.8325, 0.2772], ["O", 0.6326, 0.5198, 0.66], ["Si", 0.0889, 0.0405, 0.8576], ["O", 0.0383, 0.2652, 0.5993], ["O", 0.3822, 0.9656, 0.8678], ["Al", 0.8806, 0.1359, 0.5945], ["Al", 0.7134, 0.4106, 0.3081], ["Al", 0.6046, 0.8192, 0.3173], ["Al", 0.988, 0.5305, 0.3743], ["O", 0.4041, 0.621, 0.5295], ["O", 0.9295, 0.7613, 0.6497], ["O", 0.0098, 0.8383, 0.7563], ["O", 0.1678, 0.9637, 0.8439], ["O", 0.1301, 0.0104, 0.65], ["Al", 0.4162, 0.2283, 0.3581], ["O", 0.5765, 0.9085, 0.6561], ["Al", 0.4095, 0.6891, 0.7384], ["O", 0.7737, 0.1464, 0.6361], ["O", 0.6224, 0.6647, 0.2061], ["Si", 0.9283, 0.4988, 0.8274], ["O", 0.6552, 0.5531, 0.5651], ["Si", 0.1948, 0.6902, 0.436], ["O", 0.3882, 0.1855, 0.6893], ["O", 0.2093, 0.9342, 0.3655], ["Al", 0.2538, 0.9701, 0.3035], ["Si", 0.6798, 0.4755, 0.6113], ["Si", 0.8049, 0.9166, 0.556], ["O", 0.472, 0.1062, 0.3813], ["O", 0.953, 0.3506, 0.362], ["O", 0.7581, 0.6548, 0.7368], ["O", 0.2497, 0.6471, 0.5938], ["O", 0.7317, 0.1293, 0.4204], ["O", 0.7249, 0.871, 0.2697], ["O", 0.3488, 0.0091, 0.7736], ["O", 0.9322, 0.7999, 0.3501], ["O", 0.6848, 0.2464, 0.3344], ["O", 0.3653, 0.5618, 0.4419], ["O", 0.8922, 0.9789, 0.6073], ["O", 0.405, 0.3937, 0.4939], ["O", 0.8303, 0.7347, 0.8267], ["O", 0.1745, 0.5681, 0.3957], ["Si", 0.7378, 0.5055, 0.4369], ["Si", 0.9766, 0.667, 0.6261], ["O", 0.6354, 0.0769, 0.8124], ["O", 0.2123, 0.7673, 0.8142], ["O", 0.5122, 0.6208, 0.7204], ["O", 0.8338, 0.8045, 0.5318], ["O", 0.8784, 0.54, 0.8766], ["Si", 0.4352, 0.2918, 0.4625], ["Si", 0.2235, 0.2392, 0.2814], ["O", 0.6096, 0.6404, 0.4834], ["O", 0.191, 0.1958, 0.8726], ["Al", 0.1908, 0.9599, 0.5991], ["O", 0.6956, 0.4037, 0.2471], ["O", 0.6493, 0.8331, 0.5747], ["Si", 0.2289, 0.6365, 0.8248], ["O", 0.1977, 0.9543, 0.4514], ["O", 0.5935, 0.3146, 0.6083], ["O", 0.9263, 0.9841, 0.7117], ["O", 0.7277, 0.6088, 0.3983], ["Si", 0.6023, 0.7991, 0.6303], ["O", 0.3618, 0.5012, 0.3523], ["O", 0.9178, 0.8528, 0.4326], ["O", 0.1781, 0.1049, 0.74], ["Si", 0.2642, 0.0091, 0.5063], ["O", 0.7286, 0.9129, 0.8094], ["Si", 0.035, 0.2581, 0.361], ["O", 0.335, 0.8241, 0.4246], ["O", 0.6304, 0.9935, 0.3396], ["O", 0.3203, 0.6611, 0.8746], ["Si", 0.8121, 0.7744, 0.3897], ["Si", 0.6459, 0.6343, 0.698], ["Si", 0.7285, 0.6477, 0.5189], ["O", 0.834, 0.7026, 0.2565], ["Si", 0.671, 0.2407, 0.8177], ["Al", 0.4836, 0.1674, 0.6382], ["O", 0.9249, 0.1055, 0.3704], ["H", 0.0528, 0.0915, 0.2356], ["H", 0.3729, 0.6711, 0.306], ["H", 0.7647, 0.4745, 0.2278], ["H", 0.6306, 0.5943, 0.1899], ["H", 0.512, 0.8429, 0.9008], ["H", 0.8528, 0.6079, 0.8708], ["H", 0.1517, 0.253, 0.8742], ["H", 0.3763, 0.6212, 0.87]]}, "structure_after_r2scan": {"lattice_angstrom": [[11.424, 0.0, 0.0], [-5.712, 9.894, 0.0], [0.0, 0.0, 27.661]], "sites_fractional": [["W", 0.1372, 0.7102, 0.0502], ["Se", 0.8036, 0.3759, 0.9896], ["Se", 0.805, 0.3777, 0.111], ["W", 0.3051, 0.0434, 0.0509], ["Se", 0.9712, 0.711, 0.9895], ["Se", 0.9708, 0.7099, 0.1108], ["W", 0.1375, 0.2105, 0.0503], ["Se", 0.8037, 0.8764, 0.9902], ["Se", 0.8038, 0.8767, 0.1112], ["W", 0.3035, 0.5431, 0.05], ["Se", 0.9702, 0.2094, 0.9897], ["Se", 0.9708, 0.2099, 0.1107], ["W", 0.4697, 0.8765, 0.0506], ["Se", 0.1362, 0.5429, 0.9896], ["Se", 0.1373, 0.5433, 0.1105], ["W", 0.469, 0.3748, 0.05], ["Se", 0.1381, 0.0427, 0.9908], ["Se", 0.137, 0.0434, 0.1107], ["W", 0.6375, 0.7108, 0.0506], ["Se", 0.3034, 0.3764, 0.9895], ["Se", 0.3039, 0.377, 0.1106], ["W", 0.8041, 0.0431, 0.0505], ["Se", 0.471, 0.7104, 0.9902], ["Se", 0.4698, 0.7096, 0.1107], ["W", 0.6371, 0.2119, 0.0509], ["Se", 0.3037, 0.8768, 0.9899], ["Se", 0.3036, 0.8759, 0.1111], ["W", 0.806, 0.5434, 0.0499], ["Se", 0.4703, 0.2093, 0.9897], ["Se", 0.4702, 0.2105, 0.1113], ["W", 0.9697, 0.876, 0.0505], ["Se", 0.6376, 0.5433, 0.99], ["Se", 0.6377, 0.5415, 0.1092], ["W", 0.9702, 0.3763, 0.0503], ["Se", 0.6368, 0.0458, 0.9911], ["Se", 0.6371, 0.0437, 0.1109], ["O", 0.4037, 0.1425, 0.4916], ["Si", 0.3612, 0.5742, 0.5857], ["O", 0.9686, 0.9493, 0.8925], ["Al", 0.8536, 0.8829, 0.8435], ["O", 0.0665, 0.6817, 0.4088], ["Si", 0.8827, 0.6905, 0.7794], ["Si", 0.0377, 0.9757, 0.7556], ["O", 0.8103, 0.5743, 0.4873], ["O", 0.1034, 0.7576, 0.5863], ["O", 0.5877, 0.2407, 0.7782], ["O", 0.074, 0.4911, 0.8315], ["Si", 0.4521, 0.5396, 0.4892], ["Si", 0.6729, 0.0521, 0.676], ["O", 0.1578, 0.1224, 0.2383], ["O", 0.5668, 0.1074, 0.6871], ["Si", 0.2347, 0.1304, 0.6869], ["Al", 0.4748, 0.4742, 0.3123], ["O", 0.8338, 0.4326, 0.4119], ["O", 0.2849, 0.1424, 0.3148], ["O", 0.3069, 0.5863, 0.786], ["O", 0.367, 0.0233, 0.6106], ["O", 0.019, 0.0167, 0.8104], ["O", 0.165, 0.4491, 0.6643], ["O", 0.435, 0.7528, 0.321], ["Al", 0.959, 0.7177, 0.2962], ["O", 0.554, 0.3748, 0.3338], ["O", 0.6048, 0.6388, 0.3034], ["O", 0.3622, 0.3702, 0.2687], ["O", 0.1521, 0.3225, 0.4026], ["Al", 0.3343, 0.9595, 0.4117], ["O", 0.5258, 0.842, 0.7597], ["O", 0.7187, 0.8322, 0.3785], ["O", 0.1712, 0.0094, 0.5452], ["Al", 0.923, 0.8927, 0.6614], ["O", 0.361, 0.245, 0.4127], ["O", 0.1666, 0.6349, 0.4916], ["O", 0.9165, 0.5707, 0.784], ["O", 0.8522, 0.5224, 0.6083], ["Si", 0.558, 0.074, 0.3349], ["Si", 0.1758, 0.3356, 0.6328], ["Al", 0.5746, 0.0131, 0.8731], ["Si", 0.2037, 0.6042, 0.6601], ["O", 0.83, 0.3263, 0.8148], ["Al", 0.4691, 0.1196, 0.7406], ["O", 0.6017, 0.3601, 0.4483], ["Al", 0.0664, 0.8481, 0.4051], ["O", 0.8967, 0.5386, 0.3225], ["O", 0.7182, 0.7696, 0.6653], ["Si", 0.294, 0.9068, 0.8249], ["O", 0.3241, 0.6991, 0.6931], ["O", 0.4369, 0.0254, 0.2971], ["Al", 0.7635, 0.0099, 0.3868], ["Al", 0.7934, 0.2673, 0.3904], ["O", 0.3124, 0.8898, 0.5252], ["O", 0.2237, 0.2566, 0.6679], ["Al", 0.2128, 0.7266, 0.5464], ["O", 0.4741, 0.6442, 0.626], ["Si", 0.2745, 0.4774, 0.3974], ["O", 0.0706, 0.6165, 0.6621], ["O", 0.8434, 0.0468, 0.5365], ["O", 0.7435, 0.0526, 0.7263], ["O", 0.2943, 0.4158, 0.5928], ["O", 0.6466, 0.917, 0.892], ["Si", 0.709, 0.7247, 0.2561], ["Si", 0.6717, 0.9581, 0.7741], ["O", 0.1213, 0.2595, 0.3103], ["O", 0.6239, 0.1862, 0.8752], ["O", 0.1248, 0.8205, 0.2798], ["O", 0.6443, 0.5139, 0.6619], ["Si", 0.108, 0.0272, 0.8617], ["O", 0.0449, 0.2528, 0.6016], ["O", 0.4039, 0.9238, 0.8648], ["Al", 0.8873, 0.1251, 0.5948], ["Al", 0.7162, 0.4008, 0.3078], ["Al", 0.6054, 0.8085, 0.3201], ["Al", 0.9916, 0.5226, 0.3731], ["O", 0.4071, 0.6079, 0.5307], ["O", 0.9363, 0.7527, 0.6504], ["O", 0.0171, 0.825, 0.7585], ["O", 0.1921, 0.9532, 0.8498], ["O", 0.1377, 0.0015, 0.6513], ["Al", 0.4206, 0.2208, 0.359], ["O", 0.5811, 0.8987, 0.6549], ["Al", 0.4176, 0.6783, 0.7409], ["O", 0.7749, 0.1362, 0.6333], ["O", 0.6203, 0.6708, 0.2076], ["Si", 0.9301, 0.4831, 0.8279], ["O", 0.6623, 0.5427, 0.5666], ["Si", 0.2005, 0.6807, 0.4362], ["O", 0.395, 0.173, 0.6909], ["O", 0.2145, 0.9292, 0.3665], ["Al", 0.2565, 0.9627, 0.3041], ["Si", 0.6883, 0.4673, 0.6132], ["Si", 0.8142, 0.9048, 0.5579], ["O", 0.4776, 0.099, 0.3829], ["O", 0.9599, 0.3445, 0.3614], ["O", 0.7642, 0.6498, 0.7396], ["O", 0.2551, 0.6364, 0.5952], ["O", 0.7426, 0.1236, 0.4214], ["O", 0.7262, 0.8672, 0.2736], ["O", 0.3551, 0.9877, 0.7748], ["O", 0.9352, 0.7891, 0.3509], ["O", 0.6897, 0.2379, 0.3355], ["O", 0.3716, 0.5477, 0.4428], ["O", 0.8983, 0.9682, 0.6096], ["O", 0.4126, 0.3828, 0.496], ["O", 0.8398, 0.727, 0.8304], ["O", 0.1813, 0.558, 0.3968], ["Si", 0.7428, 0.4954, 0.4375], ["Si", 0.9843, 0.6585, 0.6275], ["O", 0.6543, 0.0624, 0.8113], ["O", 0.2085, 0.7463, 0.8133], ["O", 0.5144, 0.6057, 0.7204], ["O", 0.843, 0.7929, 0.5333], ["O", 0.8887, 0.5272, 0.8781], ["Si", 0.4409, 0.2813, 0.4634], ["Si", 0.23, 0.2302, 0.2811], ["O", 0.6156, 0.6308, 0.4854], ["O", 0.2129, 0.1817, 0.876], ["Al", 0.198, 0.9514, 0.6005], ["O", 0.6844, 0.3851, 0.2482], ["O", 0.6583, 0.8197, 0.5758], ["Si", 0.2272, 0.6167, 0.8268], ["O", 0.2019, 0.9423, 0.4526], ["O", 0.6003, 0.3065, 0.6104], ["O", 0.9396, 0.976, 0.7146], ["O", 0.7314, 0.5996, 0.3997], ["Si", 0.6089, 0.7882, 0.6314], ["O", 0.3667, 0.4917, 0.3527], ["O", 0.9237, 0.8431, 0.4334], ["O", 0.1892, 0.0922, 0.742], ["Si", 0.2695, 0.9976, 0.5073], ["O", 0.7596, 0.9081, 0.8016], ["Si", 0.041, 0.2506, 0.3596], ["O", 0.34, 0.8153, 0.4245], ["O", 0.6328, 0.9848, 0.3419], ["O", 0.2933, 0.6318, 0.8807], ["Si", 0.8168, 0.7653, 0.3908], ["Si", 0.6527, 0.6258, 0.7004], ["Si", 0.7349, 0.6367, 0.5203], ["O", 0.8341, 0.6987, 0.2573], ["Si", 0.6731, 0.2193, 0.8198], ["Al", 0.4906, 0.1584, 0.6399], ["O", 0.9298, 0.098, 0.3688], ["H", 0.13, 0.1403, 0.2077], ["H", 0.3743, 0.6601, 0.313], ["H", 0.7458, 0.4215, 0.2216], ["H", 0.6312, 0.6099, 0.1862], ["H", 0.5996, 0.8467, 0.9156], ["H", 0.865, 0.5972, 0.8745], ["H", 0.1793, 0.2422, 0.8827], ["H", 0.3754, 0.7174, 0.884]]}, "definitions": "The barrier for holes is the channel's valence edge less the insulator's, and that for electrons is the insulator's conduction edge less the channel's. By our own rule, the glass's valence edge passes over one filled level for every 20 anions, which in oxides usually puts it 0.2 to 0.7 eV under the highest, and with nitrogen can put it further. Its conduction edge passes over up to as many empty levels that are spread over fewer than ten atoms.", "run_times": ["r²SCAN and HSE06 on the channel in our DFT code, 2 runs (3 to 12 atoms): 24 to 45 s each on 16 vCPUs (AMD EPYC, Intel Xeon).", "melt, quench and vibrations of the glass with PET-MAD, 6 runs (112 atoms): 2,626 to 3,510 s each on 4 vCPUs (AMD EPYC).", "r²SCAN relaxation of the glass in our DFT code, 6 runs (112 atoms): 91 to 248 s each on 16 vCPUs (AMD EPYC, Intel Xeon).", "levels of the glass in our DFT code, once with HSE06 and twice with dielectric-dependent PBE0, 6 runs (112 atoms): 170 to 353 s each on 16 vCPUs (AMD EPYC, Intel Xeon).", "melt and quench of the film with PET-MAD, 16 runs (152 atoms): 1,633 to 2,027 s each on 4 vCPUs (AMD EPYC).", "relaxation of the sheet on the film with PET-MAD and D3, 16 runs (188 atoms): 187 to 802 s each on 4 vCPUs (AMD EPYC, Intel Xeon).", "r²SCAN+rVV10 relaxation of the stack in our DFT code, 16 runs (188 atoms): 64 to 262 s each on 16 vCPUs (AMD EPYC, Intel Xeon)."]}